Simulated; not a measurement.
{"formula": "NiO", "space_group": "Fm-3m", "property": "sound speeds, the Debye temperature, and rough estimates of the thermal conductivity", "method": {"name": "Christoffel's equation for sound, starting from the crystal as relaxed in rVV10", "program": "VASP 6.6.1", "run_in": "rVV10", "by_quantity": ["Debye temperature, longitudinal speed of sound, transverse speed of sound: rVV10, from the elastic constants"], "in_general": "The elastic constants, from strained cells in the ground state's own method, give the speeds and the Debye temperature. Cahill's model gives the conductivity of a glass, and Slack's formula a rough one for the crystal, with no scattering calculated and the anharmonicity guessed from Poisson's ratio. In our test on 51 measured crystals, with r²SCAN's elastic constants, Slack's was typically off by a factor of 2.6, either way. The ground state's own program gives the stresses. Our own scripts fit the elastic constants to them, and apply the published formulas."}, "values": {"longitudinal_sound_speed_of_a_polycrystal_in_km/s": 6.7, "shear_sound_speed_of_a_polycrystal_in_km/s": 3.42, "Debye_mean_of_the_sound_speeds_in_km/s": 3.81, "highest_sound_speed_in_any_direction_in_km/s": 7.15, "lowest_sound_speed_in_any_direction_in_km/s": 3.05, "acoustic_impedance_of_a_polycrystal_in_MRayl": 44.1, "Debye_temperature_from_the_elastic_constants_in_K": 536, "least_lattice_thermal_conductivity_at_300_K_by_Cahill's_model_in_W/(m_K)": 1.35, "lattice_thermal_conductivity_at_300_K_by_Slack's_formula_in_W/(m_K)": 21.0}, "structure": {"cell": {"a": 4.224}, "sites": [["Ni", "4a", 0, 0, 0], ["O", "4b", 0.5, 0.5, 0.5]], "relaxed_in": "rVV10", "starting_structure": "a measured one from the Crystallography Open Database"}, "notes_on_the_results": {"notes": ["Sound, from the elastic constants by VASP's rVV10: in a polycrystal 6.70 km/s lengthwise and 3.42 in shear, from a bulk modulus of 193 GPa, a shear modulus of 76.9 GPa and a density of 6.58 g/cm³. Its acoustic impedance is 44.1 MRayl.", "The three waves' speeds in km/s are 7.15, 3.05 and 3.05 along a. Over all directions they range from 3.05 to 7.15.", "Debye temperature: 536 K, from a mean speed of 3.81 km/s, which is over the single crystal's directions and weights the slowest waves most.", "Cahill's model gives 1.35 W/(m K) at 300 K for the conductivity that its lattice would have as a glass, which is roughly the least that it could have.", "Slack's formula gives 21 W/(m K) at 300 K, for 2 atoms in the primitive cell and a Grüneisen parameter of 1.93, which is only guessed from Poisson's ratio, 0.32. No scattering of phonons was calculated."]}, "run_times": {"this_calculation": ["The learned potential PET-OMat, finite-difference Hessian to precondition DFT's relaxation, 5 runs (4 atoms): 1 to 2 s each on 4 vCPUs (AMD EPYC), summing to 7 s.", "VASP, rVV10 relaxation in a fixed cell for the elastic constants, 5 runs (4 atoms, 500 k-points, spin-polarised, 1 step): 37 to 87 s each on 16 vCPUs (AMD EPYC), summing to 5.7 min.", "Together these used 91 vCPU-minutes."]}}